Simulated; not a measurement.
{"formula": "Cs2AmO4", "space_group": "I4/mmm", "property": "band gap", "method": {"name": "HSE06, without phonons or spin–orbit coupling", "program": "our DFT code", "known_error": "We have no test on such magnets, and in our tests on four magnetic dioxides of actinides HSE06 missed the measured gap by 0.3 eV on average."}, "notes": ["Whether the gap is direct is judged in the zone of the magnetic cell, which is twice as large as the crystal's primitive cell and folds its bands.", "With americium this gap may depend on the code: in our one test, of its diiodide, VASP's was 0.4 eV narrower than our DFT code's.", "HSE06 with spin–orbit coupling isn't set up here for magnets.", "Spin–orbit coupling, which is left out, splits a partly filled f shell, and may change this gap markedly.", "The remaining notes are on the crystal's structure and ground state.", "Rough estimates, from structures that learned potentials relaxed, put some other structures of this formula higher, and DFT didn't calculate them.", "Nearly all the compounds of Am from which the hull is built are copies of like elements' compounds, so a missing competing phase is likelier than usual.", "A partly filled 5f shell has several states in r²SCAN, and a calculation can end in one that is up to 0.1 eV per atom above the lowest, with another gap and another ranking of the magnetic orders. In our tests against measurement, r²SCAN bound trivalent americium too weakly, by about 0.8 eV for each Am atom, and tetravalent by 0.4. So it can make americium divalent where it really isn't.", "r²SCAN puts the filled 5f levels of americium too high and the empty ones too low, so the real gap may be much wider than r²SCAN's, as it was by 1.5 to 2 eV in our tests of three dioxides.", "r²SCAN can choose the wrong magnetic order, or give one to a crystal that really has none."], "caution": "The crystal's structure or ground state is in some doubt; see the notes after the results.", "values": {"band_gap_eV": 1.67, "gap_type": "indirect", "least_direct_gap_eV": 1.84, "band_gap_with_spin_orbit_eV": null}, "structure": {"cell": {"a": 4.406, "c": 14.743}, "sites": [["Cs", "4e", 0, 0, 0.3496], ["Am", "2a", 0, 0, 0], ["O", "4c", 0, 0.5, 0], ["O", "4e", 0, 0, 0.1269]], "relaxed_in": "r²SCAN", "starting_structure": "a guess, made by putting other elements into another crystal's structure, with its cell estimated from like compounds, by learned potentials and a fit to DFT's volumes"}, "ground_state": {"method": "r²SCAN", "program": "our DFT code", "energy_above_hull_meV_per_atom": 0, "band_gap_eV": 0.38, "band_gap_with_spin_orbit_eV": 0.36, "magnetic_order": "antiferromagnetic"}, "notes_on_the_results": {"notes": ["The remaining notes are on the crystal's structure and ground state.", "The ground state's moments on americium are the spins alone, without the orbital moments that spin–orbit coupling brings. The real moments on americium, and their order, may be quite different, or they may vanish."]}, "run_times": {"this_property": ["Our DFT code, HSE06 single point with band energies (14 atoms, 30 k-points, bands at 6 k-points, spin-polarised): 7.1 min on 16 vCPUs (AMD EPYC).", "Our DFT code, PBEsol+U single point, 6 runs (14 atoms, 12 k-points, spin-polarised): 10 to 15 s each on 4 vCPUs (AMD EPYC), summing to 69 s.", "Our DFT code, PBEsol+U search for the lowest filling of the orbitals (14 atoms, 12 k-points, spin-polarised, light settings): 64 s on 4 vCPUs (AMD EPYC).", "Our DFT code, HSE06 single point (14 atoms, 30 k-points, spin-polarised): 3.5 min on 16 vCPUs (AMD EPYC).", "Together these used 3.0 vCPU-hours."]}}